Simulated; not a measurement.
{"formula": "Ti4Cu3Ga2", "space_group": "C2/m", "property": "electric field gradients and quadrupole couplings", "method": {"name": "r²SCAN", "program": "dft", "known_error": "In our tests on 74 crystals, none a known magnet or with a U, 83 quadrupole couplings lay typically 10% from the measured ones, but small ones can be far off, and in four salts with nearly degenerate d orbitals Fe's Mössbauer splittings were mostly 1.6 to 3 times too large."}, "notes": ["The gradients are for atoms at rest. Vzz is the tensor's principal value of largest size. A coupling is the size of eQVzz/h, for the isotope's tabulated quadrupole moment Q (Stone, IAEA, INDC(NDS)-0833, 2021). A site's number counts its element's sites in the structure's order.", "The gradients are those of the magnetic state, whose order, uneven filling of the orbitals or slight distortion can give a site a gradient or an asymmetry that the structure's symmetry forbids. Where it makes a site's atoms differ, the largest is given. An NQR line leaves out the hyperfine field of that order, which would split it.", "The remaining notes are on the crystal's structure and ground state.", "r²SCAN can give a metal moments that are too large, or that the real one lacks, and can choose the wrong order."], "caution": "Some of these results are doubtful; see the notes after them.", "values": {"sites": {"Ti1": {"Vzz_1e21_V_per_m2": 0.62, "asymmetry": 0.47, "isotope": "49Ti", "quadrupole_coupling_size_MHz": 3.69, "highest_NQR_line_MHz": 0.772}, "Ti2": {"Vzz_1e21_V_per_m2": 1.46, "asymmetry": 0.18, "isotope": "49Ti", "quadrupole_coupling_size_MHz": 8.7, "highest_NQR_line_MHz": 1.86}, "Cu1": {"Vzz_1e21_V_per_m2": -4.29, "asymmetry": 0.18, "Vzz_axis": "at 50° to its shortest bond (to Ti)", "isotope": "63Cu", "quadrupole_coupling_size_MHz": 22.8, "highest_NQR_line_MHz": 11.5}, "Cu2": {"Vzz_1e21_V_per_m2": -0.73, "asymmetry": 0.91, "Vzz_axis": "at 25° to its shortest bond (to Cu)", "isotope": "63Cu", "quadrupole_coupling_size_MHz": 3.87, "highest_NQR_line_MHz": 2.19}, "Ga": {"Vzz_1e21_V_per_m2": -4.92, "asymmetry": 0.53, "isotope": "69Ga", "quadrupole_coupling_size_MHz": 20.4, "highest_NQR_line_MHz": 10.7}}}, "structure": {"cell": {"a": 8.752, "b": 4.067, "c": 7.977, "beta": 112.82}, "sites": [["Ti", "4i", 0.0272, 0, 0.3414], ["Ti", "4i", 0.3426, 0, 0.1132], ["Cu", "2a", 0, 0, 0], ["Cu", "4i", 0.3479, 0, 0.4465], ["Ga", "4i", 0.3071, 0, 0.7524]], "relaxed_in": "r²SCAN", "starting_structure": "a calculated one from the Alexandria database"}, "ground_state": {"method": "r²SCAN", "program": "dft", "energy_above_hull_meV_per_atom": 49, "magnetic_order": "antiferromagnetic"}, "notes_on_the_results": {"notes": ["By Löwdin's projections, Cu1's d orbitals hold 9.66 electrons, and dxy + dx²−y² − (dxz + dyz)/2 − dz² is +0.02, with z along the axis of Vzz; Cu2's d orbitals hold 9.66 electrons, and dxy + dx²−y² − (dxz + dyz)/2 − dz² is −0.01, with z along the axis of Vzz. These counts move charge from anions to cations, so they compare only between sites with like neighbours, and to about 0.03 electron. A positive imbalance makes Vzz more positive, but uneven p orbitals, which aren't counted, often outweigh it.", "At Ti1, Ti2 and Ga, a coarser mesh of k-points may change the gradient by up to a quarter, or by 0.04 × 10²¹ V/m² where it is small.", "Where the asymmetry is near 1, Vzz's sign and axis say little."]}, "run_times": {"this_property": ["r²SCAN single point with electric field gradients, 2 runs (18 atoms, spin-polarised): 72 s (384 k-points) and 1.9 min (768 k-points) on 16 vCPUs (AMD EPYC).", "r²SCAN single point (18 atoms, 400 k-points, spin-polarised): 82 s on 16 vCPUs (AMD EPYC).", "Together these used 71 vCPU-minutes."]}}